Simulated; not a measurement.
{"formula": "MnRhCuSn", "space_group": "F-43m", "property": "Bader charges", "method": {"name": "r²SCAN, with Bader's analysis of the density", "program": "our DFT code", "known_error": "In our tests on over 100 crystals, our DFT code's and VASP's mean charges of an element differed by 0.01 e in the median, and by about 0.3 e at most, in perchlorates, where our DFT code's match a calculation with all the electrons."}, "notes": ["A Bader charge is not an oxidation state: in a salt it's usually smaller, and in an alloy it also counts how the atoms share the space.", "Our own script averages the atoms' charges, and gives any maximum of the density on a bond between two like atoms of a non-metal or metalloid to those atoms.", "Electrons between the atoms, as in an electride, count as an atom's unless the density has a maximum there.", "The values leave out spin–orbit coupling.", "The remaining notes are on the crystal's structure and ground state.", "r²SCAN can give a metal moments that are too large, or that the real one lacks, and can choose the wrong order."], "structure": {"cell": {"a": 6.23}, "sites": [["Mn", "4a", 0, 0, 0], ["Rh", "4c", 0.25, 0.25, 0.25], ["Cu", "4d", 0.75, 0.75, 0.75], ["Sn", "4b", 0.5, 0.5, 0.5]], "relaxed_in": "r²SCAN", "starting_structure": "a calculated one from the Open Quantum Materials Database"}, "values": {"mean_charges_e": {"Mn": 0.77, "Rh": -1.01, "Cu": -0.13, "Sn": 0.36}, "mean_basin_volumes_Å3": {"Mn": 11.5, "Rh": 18.7, "Cu": 13.1, "Sn": 17.1}}, "ground_state": {"method": "r²SCAN", "program": "our DFT code", "energy_above_hull_meV_per_atom": 63, "magnetic_order": "ferromagnetic"}, "run_times": {"this_property": ["Our DFT code, r²SCAN single point with Bader charges (4 atoms, 16×16×16 k-mesh, spin-polarised): 2.3 min on 4 vCPUs (Intel Xeon)."]}}